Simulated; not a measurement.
{"material": "amorphous Tb₂O₃ on GaN", "family": "amorphous insulators on GaN and silicon carbide", "design": {"channel": "GaN", "host": "Tb", "guest": null, "share": 0.5, "nitrogen": 0}, "what": "one periodic stack of partly crystallised Tb₂O₃ and GaN(0001), with two interfaces", "formula": "Ga120Tb40H18N120O69", "method": "Quenched from the melt with the learned potential PET-MAD, and partly relaxed in r²SCAN (our DFT code) with the channel's inner planes held. The barriers use this stack's line-up, HSE06 edges for the channel, and dielectric-dependent PBE0 edges for the vibrating glass. The channel is two mirrored halves, whose backs are capped with hydrogen and face each other across a gap.", "check_against_measurements": {"summary": "Barriers for holes were compared with 18 photoemission values from three groups, mostly of simple oxides on GaN. A change of insulator within one group's values was 0.63 eV off, against 1.03 eV for predicting no change, but among the metal oxides alone it was hardly better than predicting no change. Barriers for electrons failed the same check (1.6 eV off, no better than no change), and oxynitrides, the interface's own dipole and the other properties are unchecked.", "properties": {"barrier for holes": {"bar": "missed, with an error in a change of 0.63 eV, where 0.5 was allowed and predicting no change gives 1.03", "least_change_taken_as_resolved": "0.65 eV"}}, "failed": {"barrier for electrons": "an error in a change of 1.63 eV, against a bar of 0.50 and 1.60 for predicting no change"}}, "known_limit": "Against 12 measured cases on GaN and SiC, ten of this method's conduction edges were within about 0.8 eV, as often high as low. MgO's was about 3 eV too low, and that of an oxide of Al and Ti 1.5 eV too high. So a change in the barrier for electrons between insulators was no better than predicting none. Where our DFT code holds a lanthanide's 4f shell in the core, it uses pslibrary's PAW files with an added f projector. That projector was set by agreement with VASP, so a repeat in VASP isn't wholly independent.", "caveats": ["The learned potential treated Tb as Y. DFT has Tb with its 4f shell in the core, so the edges leave out any 4f levels.", "By our own rule, a cell is partly crystallised if its cations' strongest Bragg peak is over half a perfect crystal's. Glassy ones have 0.15 to 0.4 of it, and some lie between.", "The hybrid's gaps of these glasses can miss those of real films by about 2 eV either way. Silica's is 9.9 eV against a measured 8.9 (Afanas'ev and Stesmans, 2000), and MgO's barriers on GaN are 2.3 eV for holes and 0.1 for electrons, against a measured 1.2 and 2.8 (Supardan and colleagues, 2019)."], "quench_ps": 13.8, "partly_crystallised": true, "strongest_bragg_peak_of_the_cations": 0.591, "barriers_ev": {"electrons": 0.705, "holes": 1.301}, "r2scan_gap_at_one_k_point_ev": 2.262, "largest_force_left_ev_angstrom": 0.08, "structure_from_learned_potential": {"lattice_angstrom": [[9.567, 5.524, 0.0], [-9.567, 5.524, 0.0], [0.0, 0.0, 45.708]], "sites_fractional": [["Ga", 0.0011, 0.5031, 0.6134], ["Ga", 0.1661, 0.8365, 0.6135], ["Ga", 0.0036, 0.0029, 0.6168], ["Ga", 0.1663, 0.3358, 0.6122], ["Ga", 0.3375, 0.6696, 0.6142], ["Ga", 0.3355, 0.1689, 0.6139], ["Ga", 0.5009, 0.4985, 0.6122], ["Ga", 0.6729, 0.8396, 0.6132], ["Ga", 0.5027, 0.0053, 0.6163], ["Ga", 0.6699, 0.3368, 0.6129], ["Ga", 0.8318, 0.6692, 0.614], ["Ga", 0.8338, 0.1693, 0.6137], ["N", 0.1705, 0.67, 0.6004], ["N", 0.3354, 0.0019, 0.6004], ["N", 0.1677, 0.1677, 0.6003], ["N", 0.3345, 0.503, 0.5994], ["N", 0.503, 0.8381, 0.6008], ["N", 0.5009, 0.3331, 0.599], ["N", 0.6656, 0.6688, 0.5994], ["N", 0.8397, 0.0045, 0.6001], ["N", 0.6672, 0.1681, 0.5996], ["N", 0.8362, 0.5051, 0.5994], ["N", 0.9995, 0.8359, 0.6002], ["N", 0.9998, 0.3364, 0.5993], ["Ga", 0.1673, 0.6671, 0.5574], ["Ga", 0.3343, 0.0004, 0.5576], ["Ga", 0.1663, 0.1658, 0.5575], ["Ga", 0.3335, 0.5007, 0.5568], ["Ga", 0.5004, 0.8345, 0.5577], ["Ga", 0.5, 0.3328, 0.5567], ["Ga", 0.6668, 0.6671, 0.5569], ["Ga", 0.8351, 0.0009, 0.5574], ["Ga", 0.6664, 0.1663, 0.5573], ["Ga", 0.8338, 0.5009, 0.557], ["Ga", 0.9997, 0.834, 0.5575], ["Ga", 0.9995, 0.3336, 0.5569], ["N", 0.0, 0.5, 0.543], ["N", 0.1667, 0.8333, 0.543], ["N", 0.0, 0.0, 0.543], ["N", 0.1667, 0.3333, 0.543], ["N", 0.3333, 0.6667, 0.543], ["N", 0.3333, 0.1667, 0.543], ["N", 0.5, 0.5, 0.543], ["N", 0.6667, 0.8333, 0.543], ["N", 0.5, 0.0, 0.543], ["N", 0.6667, 0.3333, 0.543], ["N", 0.8333, 0.6667, 0.543], ["N", 0.8333, 0.1667, 0.543], ["Ga", 0.0, 0.5, 0.5002], ["Ga", 0.1667, 0.8333, 0.5002], ["Ga", 0.0, 0.0, 0.5002], ["Ga", 0.1667, 0.3333, 0.5002], ["Ga", 0.3333, 0.6667, 0.5002], ["Ga", 0.3333, 0.1667, 0.5002], ["Ga", 0.5, 0.5, 0.5002], ["Ga", 0.6667, 0.8333, 0.5002], ["Ga", 0.5, 0.0, 0.5002], ["Ga", 0.6667, 0.3333, 0.5002], ["Ga", 0.8333, 0.6667, 0.5002], ["Ga", 0.8333, 0.1667, 0.5002], ["N", 0.1667, 0.6667, 0.4862], ["N", 0.3333, 1.0, 0.4862], ["N", 0.1667, 0.1667, 0.4862], ["N", 0.3333, 0.5, 0.4862], ["N", 0.5, 0.8333, 0.4862], ["N", 0.5, 0.3333, 0.4862], ["N", 0.6667, 0.6667, 0.4862], ["N", 0.8333, 1.0, 0.4862], ["N", 0.6667, 0.1667, 0.4862], ["N", 0.8333, 0.5, 0.4862], ["N", 0.0, 0.8333, 0.4862], ["N", 1.0, 0.3333, 0.4862], ["Ga", 0.1667, 0.6667, 0.4434], ["Ga", 0.3333, 1.0, 0.4434], ["Ga", 0.1667, 0.1667, 0.4434], ["Ga", 0.3333, 0.5, 0.4434], ["Ga", 0.5, 0.8333, 0.4434], ["Ga", 0.5, 0.3333, 0.4434], ["Ga", 0.6667, 0.6667, 0.4434], ["Ga", 0.8333, 1.0, 0.4434], ["Ga", 0.6667, 0.1667, 0.4434], ["Ga", 0.8333, 0.5, 0.4434], ["Ga", 0.0, 0.8333, 0.4434], ["Ga", 1.0, 0.3333, 0.4434], ["N", 0.0, 0.5, 0.4294], ["N", 0.1667, 0.8333, 0.4294], ["N", 0.0, 0.0, 0.4294], ["N", 0.1667, 0.3333, 0.4294], ["N", 0.3333, 0.6667, 0.4294], ["N", 0.3333, 0.1667, 0.4294], ["N", 0.5, 0.5, 0.4294], ["N", 0.6667, 0.8333, 0.4294], ["N", 0.5, 0.0, 0.4294], ["N", 0.6667, 0.3333, 0.4294], ["N", 0.8333, 0.6667, 0.4294], ["N", 0.8333, 0.1667, 0.4294], ["Ga", 0.0, 0.5, 0.3866], ["Ga", 0.1667, 0.8333, 0.3866], ["Ga", 0.0, 0.0, 0.3866], ["Ga", 0.1667, 0.3333, 0.3866], ["Ga", 0.3333, 0.6667, 0.3866], ["Ga", 0.3333, 0.1667, 0.3866], ["Ga", 0.5, 0.5, 0.3866], ["Ga", 0.6667, 0.8333, 0.3866], ["Ga", 0.5, 0.0, 0.3866], ["Ga", 0.6667, 0.3333, 0.3866], ["Ga", 0.8333, 0.6667, 0.3866], ["Ga", 0.8333, 0.1667, 0.3866], ["N", 0.1667, 0.6667, 0.3726], ["N", 0.3333, 1.0, 0.3726], ["N", 0.1667, 0.1667, 0.3726], ["N", 0.3333, 0.5, 0.3726], ["N", 0.5, 0.8333, 0.3726], ["N", 0.5, 0.3333, 0.3726], ["N", 0.6667, 0.6667, 0.3726], ["N", 0.8333, 1.0, 0.3726], ["N", 0.6667, 0.1667, 0.3726], ["N", 0.8333, 0.5, 0.3726], ["N", 0.0, 0.8333, 0.3726], ["N", 1.0, 0.3333, 0.3726], ["H", 0.3333, 1.0, 0.3502], ["H", 0.1667, 0.1667, 0.3502], ["H", 0.3333, 0.5, 0.3502], ["H", 0.5, 0.8333, 0.3502], ["H", 0.6667, 0.6667, 0.3502], ["H", 0.6667, 0.1667, 0.3502], ["H", 0.8333, 0.5, 0.3502], ["H", 0.0, 0.8333, 0.3502], ["H", 1.0, 0.3333, 0.3502], ["Ga", 0.0036, 0.4958, 0.001], ["Ga", 0.1639, 0.8264, 0.9979], ["Ga", 0.9963, 0.9954, 0.9981], ["Ga", 0.1712, 0.3315, 0.9996], ["Ga", 0.3344, 0.6611, 0.9998], ["Ga", 0.332, 0.1618, 0.9973], ["Ga", 0.5046, 0.5021, 0.9993], ["Ga", 0.665, 0.8379, 0.9991], ["Ga", 0.493, 0.9931, 0.9989], ["Ga", 0.6684, 0.3302, 0.0097], ["Ga", 0.8321, 0.6637, 0.0014], ["Ga", 0.8355, 0.1674, 0.0011], ["N", 0.1684, 0.6648, 0.0139], ["N", 0.3288, 0.9958, 0.0131], ["N", 0.1665, 0.1616, 0.0127], ["N", 0.3367, 0.4965, 0.0144], ["N", 0.4978, 0.8312, 0.0142], ["N", 0.4993, 0.33, 0.0136], ["N", 0.6672, 0.6701, 0.0139], ["N", 0.8342, 0.0001, 0.0141], ["N", 0.6625, 0.1596, 0.0148], ["N", 0.8357, 0.4977, 0.0154], ["N", 0.0005, 0.8305, 0.0136], ["N", 0.004, 0.3308, 0.0149], ["Ga", 0.1678, 0.6676, 0.0565], ["Ga", 0.3324, 0.9993, 0.0559], ["Ga", 0.1662, 0.1656, 0.0558], ["Ga", 0.3334, 0.4997, 0.0567], ["Ga", 0.4998, 0.8327, 0.0565], ["Ga", 0.4969, 0.3327, 0.0574], ["Ga", 0.6664, 0.6677, 0.0565], ["Ga", 0.8339, 0.9993, 0.0565], ["Ga", 0.6659, 0.1629, 0.058], ["Ga", 0.8361, 0.5022, 0.0583], ["Ga", 0.0013, 0.8341, 0.0562], ["Ga", 0.0012, 0.3331, 0.057], ["N", 0.0, 0.5, 0.0708], ["N", 0.1667, 0.8333, 0.0708], ["N", 0.0, 0.0, 0.0708], ["N", 0.1667, 0.3333, 0.0708], ["N", 0.3333, 0.6667, 0.0708], ["N", 0.3333, 0.1667, 0.0708], ["N", 0.5, 0.5, 0.0708], ["N", 0.6667, 0.8333, 0.0708], ["N", 0.5, 0.0, 0.0708], ["N", 0.6667, 0.3333, 0.0708], ["N", 0.8333, 0.6667, 0.0708], ["N", 0.8333, 0.1667, 0.0708], ["Ga", 0.0, 0.5, 0.1136], ["Ga", 0.1667, 0.8333, 0.1136], ["Ga", 0.0, 0.0, 0.1136], ["Ga", 0.1667, 0.3333, 0.1136], ["Ga", 0.3333, 0.6667, 0.1136], ["Ga", 0.3333, 0.1667, 0.1136], ["Ga", 0.5, 0.5, 0.1136], ["Ga", 0.6667, 0.8333, 0.1136], ["Ga", 0.5, 0.0, 0.1136], ["Ga", 0.6667, 0.3333, 0.1136], ["Ga", 0.8333, 0.6667, 0.1136], ["Ga", 0.8333, 0.1667, 0.1136], ["N", 0.1667, 0.6667, 0.1276], ["N", 0.3333, 1.0, 0.1276], ["N", 0.1667, 0.1667, 0.1276], ["N", 0.3333, 0.5, 0.1276], ["N", 0.5, 0.8333, 0.1276], ["N", 0.5, 0.3333, 0.1276], ["N", 0.6667, 0.6667, 0.1276], ["N", 0.8333, 1.0, 0.1276], ["N", 0.6667, 0.1667, 0.1276], ["N", 0.8333, 0.5, 0.1276], ["N", 0.0, 0.8333, 0.1276], ["N", 1.0, 0.3333, 0.1276], ["Ga", 0.1667, 0.6667, 0.1705], ["Ga", 0.3333, 1.0, 0.1705], ["Ga", 0.1667, 0.1667, 0.1705], ["Ga", 0.3333, 0.5, 0.1705], ["Ga", 0.5, 0.8333, 0.1705], ["Ga", 0.5, 0.3333, 0.1705], ["Ga", 0.6667, 0.6667, 0.1705], ["Ga", 0.8333, 1.0, 0.1705], ["Ga", 0.6667, 0.1667, 0.1705], ["Ga", 0.8333, 0.5, 0.1705], ["Ga", 0.0, 0.8333, 0.1705], ["Ga", 1.0, 0.3333, 0.1705], ["N", 0.0, 0.5, 0.1845], ["N", 0.1667, 0.8333, 0.1845], ["N", 0.0, 0.0, 0.1845], ["N", 0.1667, 0.3333, 0.1845], ["N", 0.3333, 0.6667, 0.1845], ["N", 0.3333, 0.1667, 0.1845], ["N", 0.5, 0.5, 0.1845], ["N", 0.6667, 0.8333, 0.1845], ["N", 0.5, 0.0, 0.1845], ["N", 0.6667, 0.3333, 0.1845], ["N", 0.8333, 0.6667, 0.1845], ["N", 0.8333, 0.1667, 0.1845], ["Ga", 0.0, 0.5, 0.2273], ["Ga", 0.1667, 0.8333, 0.2273], ["Ga", 0.0, 0.0, 0.2273], ["Ga", 0.1667, 0.3333, 0.2273], ["Ga", 0.3333, 0.6667, 0.2273], ["Ga", 0.3333, 0.1667, 0.2273], ["Ga", 0.5, 0.5, 0.2273], ["Ga", 0.6667, 0.8333, 0.2273], ["Ga", 0.5, 0.0, 0.2273], ["Ga", 0.6667, 0.3333, 0.2273], ["Ga", 0.8333, 0.6667, 0.2273], ["Ga", 0.8333, 0.1667, 0.2273], ["N", 0.1667, 0.6667, 0.2413], ["N", 0.3333, 1.0, 0.2413], ["N", 0.1667, 0.1667, 0.2413], ["N", 0.3333, 0.5, 0.2413], ["N", 0.5, 0.8333, 0.2413], ["N", 0.5, 0.3333, 0.2413], ["N", 0.6667, 0.6667, 0.2413], ["N", 0.8333, 1.0, 0.2413], ["N", 0.6667, 0.1667, 0.2413], ["N", 0.8333, 0.5, 0.2413], ["N", 0.0, 0.8333, 0.2413], ["N", 1.0, 0.3333, 0.2413], ["H", 0.3333, 1.0, 0.2636], ["H", 0.1667, 0.1667, 0.2636], ["H", 0.3333, 0.5, 0.2636], ["H", 0.5, 0.8333, 0.2636], ["H", 0.6667, 0.6667, 0.2636], ["H", 0.6667, 0.1667, 0.2636], ["H", 0.8333, 0.5, 0.2636], ["H", 0.0, 0.8333, 0.2636], ["H", 1.0, 0.3333, 0.2636], ["Tb", 0.3119, 0.2825, 0.8708], ["Tb", 0.5346, 0.7029, 0.7509], ["O", 0.4698, 0.9096, 0.8368], ["Tb", 0.7995, 0.3283, 0.8808], ["O", 0.1966, 0.2956, 0.8312], ["Tb", 0.5322, 0.2059, 0.6833], ["O", 0.444, 0.8266, 0.7679], ["O", 0.8199, 0.6409, 0.9619], ["O", 0.5184, 0.4906, 0.9597], ["Tb", 0.8531, 0.8316, 0.6853], ["O", 0.8467, 0.7041, 0.8443], ["O", 0.5988, 0.7265, 0.7982], ["Tb", 0.2296, 0.1102, 0.8062], ["O", 0.8021, 0.0252, 0.8353], ["O", 0.6959, 0.3614, 0.7123], ["O", 0.8138, 0.6685, 0.654], ["O", 0.5169, 0.9035, 0.8992], ["O", 0.1321, 0.0765, 0.8884], ["O", 0.1509, 0.31, 0.7163], ["O", 0.4447, 0.5222, 0.7142], ["O", 0.4267, 0.3243, 0.7888], ["Tb", 0.1256, 0.4858, 0.7503], ["O", 0.888, 0.6857, 0.7114], ["O", 0.0005, 0.4882, 0.9615], ["Tb", 0.7484, 0.2622, 0.7459], ["O", 0.6729, 0.8671, 0.9591], ["Tb", 0.1492, 0.5042, 0.8663], ["O", 0.2535, 0.9043, 0.8973], ["O", 0.3421, 0.6488, 0.9601], ["O", 0.0257, 0.9612, 0.7196], ["Tb", 0.9772, 0.1355, 0.8705], ["Tb", 0.1601, 0.9981, 0.9319], ["Tb", 0.3161, 0.3372, 0.6793], ["O", 0.903, 0.7391, 0.7832], ["Tb", 0.9062, 0.5777, 0.8107], ["O", 0.4842, 0.984, 0.9589], ["Tb", 0.5852, 0.2855, 0.8083], ["O", 0.5149, 0.0228, 0.6567], ["O", 0.2304, 0.853, 0.7152], ["Tb", 0.9718, 0.1076, 0.74], ["O", 0.1623, 0.3382, 0.6525], ["Tb", 0.0342, 0.7769, 0.746], ["O", 0.9596, 0.7936, 0.9083], ["Tb", 0.2687, 0.7664, 0.8083], ["O", 0.6606, 0.8238, 0.7113], ["O", 0.4572, 0.3844, 0.9053], ["Tb", 0.4988, 0.7421, 0.8689], ["O", 0.658, 0.727, 0.8956], ["Tb", 0.5206, 0.6646, 0.6759], ["O", 0.5976, 0.1857, 0.9045], ["Tb", 0.6252, 0.9597, 0.8015], ["O", 0.4841, 0.5089, 0.8532], ["Tb", 0.6697, 0.039, 0.9324], ["O", 0.8288, 0.0077, 0.7779], ["O", 0.3145, 0.6199, 0.8329], ["O", 0.6866, 0.8491, 0.654], ["O", 0.016, 0.996, 0.6575], ["Tb", 0.9592, 0.6148, 0.9319], ["Tb", 0.4455, 0.0282, 0.8737], ["Tb", 0.3935, 0.4977, 0.8117], ["Tb", 0.4025, 0.9795, 0.7475], ["O", 0.3897, 0.1574, 0.843], ["O", 0.4863, 0.486, 0.6525], ["Tb", 0.3553, 0.49, 0.9318], ["Tb", 0.7866, 0.7858, 0.936], ["O", 0.1622, 0.3407, 0.8943], ["Tb", 0.3302, 0.3291, 0.7463], ["O", 0.0079, 0.5101, 0.6542], ["O", 0.1582, 0.8124, 0.9566], ["O", 0.3378, 0.1729, 0.6549], ["Tb", 0.1886, 0.6923, 0.6792], ["O", 0.7517, 0.4728, 0.9098], ["O", 0.5688, 0.0776, 0.7166], ["O", 0.7237, 0.4065, 0.8448], ["O", 0.1387, 0.1853, 0.7732], ["O", 0.0005, 0.4804, 0.9012], ["O", 0.3252, 0.6307, 0.8985], ["O", 0.5869, 0.1199, 0.7807], ["Tb", 0.3357, 0.8009, 0.9312], ["O", 0.039, 0.9944, 0.8317], ["Tb", 0.6796, 0.0163, 0.6835], ["O", 0.9588, 0.3199, 0.8464], ["Tb", 0.1868, 0.9989, 0.6848], ["O", 0.0467, 0.5195, 0.7099], ["O", 0.8492, 0.1697, 0.713], ["Tb", 0.059, 0.8517, 0.8658], ["O", 0.1817, 0.3387, 0.9594], ["O", 0.3297, 0.5189, 0.7666], ["O", 0.9823, 0.9717, 0.9579], ["O", 0.6774, 0.3505, 0.6524], ["Tb", 0.0011, 0.325, 0.6809], ["Tb", 0.8342, 0.5147, 0.6815], ["O", 0.1631, 0.837, 0.654], ["Tb", 0.8322, 0.8438, 0.8112], ["O", 0.9558, 0.3022, 0.768], ["Tb", 0.9816, 0.2062, 0.8066], ["O", 0.2481, 0.9449, 0.7827], ["O", 0.827, 0.19, 0.962], ["O", 0.7618, 0.411, 0.7818], ["O", 0.0952, 0.6338, 0.777], ["O", 0.3467, 0.1635, 0.9569], ["O", 0.8347, 0.1705, 0.6537], ["Tb", 0.679, 0.5589, 0.8743], ["O", 0.8531, 0.1645, 0.9023], ["Tb", 0.5561, 0.3286, 0.9361], ["Tb", 0.0084, 0.3258, 0.9349], ["O", 0.3512, 0.1913, 0.7128], ["O", 0.1032, 0.6962, 0.8414], ["O", 0.3489, 0.6744, 0.6561]]}, "structure_after_r2scan": {"lattice_angstrom": [[9.567, 5.524, 0.0], [-9.567, 5.524, 0.0], [0.0, 0.0, 45.708]], "sites_fractional": [["Ga", 0.0003, 0.5027, 0.6131], ["Ga", 0.1648, 0.8354, 0.6132], ["Ga", 0.0027, 0.0025, 0.6164], ["Ga", 0.1651, 0.3353, 0.6119], ["Ga", 0.3368, 0.6691, 0.6137], ["Ga", 0.3343, 0.1682, 0.6136], ["Ga", 0.4996, 0.4971, 0.6118], ["Ga", 0.6722, 0.8396, 0.6128], ["Ga", 0.5014, 0.0046, 0.6158], ["Ga", 0.6695, 0.3362, 0.6127], ["Ga", 0.8302, 0.6688, 0.614], ["Ga", 0.8326, 0.1683, 0.6133], ["N", 0.17, 0.6696, 0.6002], ["N", 0.3339, 0.0012, 0.6003], ["N", 0.167, 0.1676, 0.6001], ["N", 0.3337, 0.5024, 0.5992], ["N", 0.5023, 0.8379, 0.6006], ["N", 0.5003, 0.3321, 0.5989], ["N", 0.6642, 0.6682, 0.5993], ["N", 0.8393, 0.0043, 0.5999], ["N", 0.6663, 0.1675, 0.5994], ["N", 0.8357, 0.5054, 0.5993], ["N", 0.9983, 0.8353, 0.6001], ["N", 0.9987, 0.3359, 0.5992], ["Ga", 0.1672, 0.6671, 0.5572], ["Ga", 0.3341, 0.0003, 0.5575], ["Ga", 0.1662, 0.1658, 0.5574], ["Ga", 0.3334, 0.5006, 0.5567], ["Ga", 0.5004, 0.8346, 0.5575], ["Ga", 0.4999, 0.3327, 0.5567], ["Ga", 0.6667, 0.667, 0.5569], ["Ga", 0.8351, 0.0009, 0.5573], ["Ga", 0.6663, 0.1663, 0.5572], ["Ga", 0.8337, 0.501, 0.557], ["Ga", 0.9994, 0.8339, 0.5575], ["Ga", 0.9993, 0.3335, 0.5568], ["N", 0.0, 0.5, 0.543], ["N", 0.1667, 0.8333, 0.543], ["N", 0.0, 0.0, 0.543], ["N", 0.1667, 0.3333, 0.543], ["N", 0.3333, 0.6667, 0.543], ["N", 0.3333, 0.1667, 0.543], ["N", 0.5, 0.5, 0.543], ["N", 0.6667, 0.8333, 0.543], ["N", 0.5, 0.0, 0.543], ["N", 0.6667, 0.3333, 0.543], ["N", 0.8333, 0.6667, 0.543], ["N", 0.8333, 0.1667, 0.543], ["Ga", 0.0, 0.5, 0.5002], ["Ga", 0.1667, 0.8333, 0.5002], ["Ga", 0.0, 0.0, 0.5002], ["Ga", 0.1667, 0.3333, 0.5002], ["Ga", 0.3333, 0.6667, 0.5002], ["Ga", 0.3333, 0.1667, 0.5002], ["Ga", 0.5, 0.5, 0.5002], ["Ga", 0.6667, 0.8333, 0.5002], ["Ga", 0.5, 0.0, 0.5002], ["Ga", 0.6667, 0.3333, 0.5002], ["Ga", 0.8333, 0.6667, 0.5002], ["Ga", 0.8333, 0.1667, 0.5002], ["N", 0.1667, 0.6667, 0.4862], ["N", 0.3333, 1.0, 0.4862], ["N", 0.1667, 0.1667, 0.4862], ["N", 0.3333, 0.5, 0.4862], ["N", 0.5, 0.8333, 0.4862], ["N", 0.5, 0.3333, 0.4862], ["N", 0.6667, 0.6667, 0.4862], ["N", 0.8333, 1.0, 0.4862], ["N", 0.6667, 0.1667, 0.4862], ["N", 0.8333, 0.5, 0.4862], ["N", 0.0, 0.8333, 0.4862], ["N", 1.0, 0.3333, 0.4862], ["Ga", 0.1667, 0.6667, 0.4434], ["Ga", 0.3333, 1.0, 0.4434], ["Ga", 0.1667, 0.1667, 0.4434], ["Ga", 0.3333, 0.5, 0.4434], ["Ga", 0.5, 0.8333, 0.4434], ["Ga", 0.5, 0.3333, 0.4434], ["Ga", 0.6667, 0.6667, 0.4434], ["Ga", 0.8333, 1.0, 0.4434], ["Ga", 0.6667, 0.1667, 0.4434], ["Ga", 0.8333, 0.5, 0.4434], ["Ga", 0.0, 0.8333, 0.4434], ["Ga", 1.0, 0.3333, 0.4434], ["N", 0.0, 0.5, 0.4294], ["N", 0.1667, 0.8333, 0.4294], ["N", 0.0, 0.0, 0.4294], ["N", 0.1667, 0.3333, 0.4294], ["N", 0.3333, 0.6667, 0.4294], ["N", 0.3333, 0.1667, 0.4294], ["N", 0.5, 0.5, 0.4294], ["N", 0.6667, 0.8333, 0.4294], ["N", 0.5, 0.0, 0.4294], ["N", 0.6667, 0.3333, 0.4294], ["N", 0.8333, 0.6667, 0.4294], ["N", 0.8333, 0.1667, 0.4294], ["Ga", 0.0, 0.5, 0.3866], ["Ga", 0.1667, 0.8333, 0.3866], ["Ga", 0.0, 0.0, 0.3866], ["Ga", 0.1667, 0.3333, 0.3866], ["Ga", 0.3333, 0.6667, 0.3866], ["Ga", 0.3333, 0.1667, 0.3866], ["Ga", 0.5, 0.5, 0.3866], ["Ga", 0.6667, 0.8333, 0.3866], ["Ga", 0.5, 0.0, 0.3866], ["Ga", 0.6667, 0.3333, 0.3866], ["Ga", 0.8333, 0.6667, 0.3866], ["Ga", 0.8333, 0.1667, 0.3866], ["N", 0.1667, 0.6667, 0.3726], ["N", 0.3333, 1.0, 0.3726], ["N", 0.1667, 0.1667, 0.3726], ["N", 0.3333, 0.5, 0.3726], ["N", 0.5, 0.8333, 0.3726], ["N", 0.5, 0.3333, 0.3726], ["N", 0.6667, 0.6667, 0.3726], ["N", 0.8333, 1.0, 0.3726], ["N", 0.6667, 0.1667, 0.3726], ["N", 0.8333, 0.5, 0.3726], ["N", 0.0, 0.8333, 0.3726], ["N", 1.0, 0.3333, 0.3726], ["H", 0.3333, 1.0, 0.3502], ["H", 0.1667, 0.1667, 0.3502], ["H", 0.3333, 0.5, 0.3502], ["H", 0.5, 0.8333, 0.3502], ["H", 0.6667, 0.6667, 0.3502], ["H", 0.6667, 0.1667, 0.3502], ["H", 0.8333, 0.5, 0.3502], ["H", 0.0, 0.8333, 0.3502], ["H", 1.0, 0.3333, 0.3502], ["Ga", 0.0036, 0.497, 0.001], ["Ga", 0.1629, 0.8273, 0.9982], ["Ga", 0.9941, 0.995, 0.9986], ["Ga", 0.1704, 0.3317, 0.9995], ["Ga", 0.3337, 0.6616, 0.9998], ["Ga", 0.3307, 0.1621, 0.9976], ["Ga", 0.5045, 0.504, 0.999], ["Ga", 0.6641, 0.8392, 0.9998], ["Ga", 0.4914, 0.993, 0.9992], ["Ga", 0.6686, 0.3309, 0.0097], ["Ga", 0.832, 0.6632, 0.0018], ["Ga", 0.8343, 0.1681, 0.0012], ["N", 0.1683, 0.6659, 0.014], ["N", 0.3279, 0.9965, 0.0133], ["N", 0.1652, 0.1618, 0.0128], ["N", 0.3363, 0.4968, 0.0143], ["N", 0.4965, 0.8314, 0.0145], ["N", 0.4993, 0.3315, 0.0132], ["N", 0.6675, 0.6711, 0.0139], ["N", 0.8335, 0.0013, 0.0144], ["N", 0.6613, 0.1598, 0.0148], ["N", 0.8361, 0.4978, 0.0157], ["N", 0.9998, 0.8309, 0.0139], ["N", 0.0038, 0.3316, 0.0148], ["Ga", 0.1679, 0.6678, 0.0564], ["Ga", 0.3321, 0.9992, 0.056], ["Ga", 0.1659, 0.1657, 0.0558], ["Ga", 0.3332, 0.4997, 0.0565], ["Ga", 0.4994, 0.8327, 0.0566], ["Ga", 0.4967, 0.333, 0.0571], ["Ga", 0.6663, 0.6679, 0.0565], ["Ga", 0.8338, 0.9996, 0.0566], ["Ga", 0.6656, 0.1628, 0.0579], ["Ga", 0.8362, 0.5022, 0.0583], ["Ga", 0.0013, 0.8342, 0.0564], ["Ga", 0.0013, 0.3333, 0.0569], ["N", 0.0, 0.5, 0.0708], ["N", 0.1667, 0.8333, 0.0708], ["N", 0.0, 0.0, 0.0708], ["N", 0.1667, 0.3333, 0.0708], ["N", 0.3333, 0.6667, 0.0708], ["N", 0.3333, 0.1667, 0.0708], ["N", 0.5, 0.5, 0.0708], ["N", 0.6667, 0.8333, 0.0708], ["N", 0.5, 0.0, 0.0708], ["N", 0.6667, 0.3333, 0.0708], ["N", 0.8333, 0.6667, 0.0708], ["N", 0.8333, 0.1667, 0.0708], ["Ga", 0.0, 0.5, 0.1136], ["Ga", 0.1667, 0.8333, 0.1136], ["Ga", 0.0, 0.0, 0.1136], ["Ga", 0.1667, 0.3333, 0.1136], ["Ga", 0.3333, 0.6667, 0.1136], ["Ga", 0.3333, 0.1667, 0.1136], ["Ga", 0.5, 0.5, 0.1136], ["Ga", 0.6667, 0.8333, 0.1136], ["Ga", 0.5, 0.0, 0.1136], ["Ga", 0.6667, 0.3333, 0.1136], ["Ga", 0.8333, 0.6667, 0.1136], ["Ga", 0.8333, 0.1667, 0.1136], ["N", 0.1667, 0.6667, 0.1276], ["N", 0.3333, 1.0, 0.1276], ["N", 0.1667, 0.1667, 0.1276], ["N", 0.3333, 0.5, 0.1276], ["N", 0.5, 0.8333, 0.1276], ["N", 0.5, 0.3333, 0.1276], ["N", 0.6667, 0.6667, 0.1276], ["N", 0.8333, 1.0, 0.1276], ["N", 0.6667, 0.1667, 0.1276], ["N", 0.8333, 0.5, 0.1276], ["N", 0.0, 0.8333, 0.1276], ["N", 1.0, 0.3333, 0.1276], ["Ga", 0.1667, 0.6667, 0.1705], ["Ga", 0.3333, 1.0, 0.1705], ["Ga", 0.1667, 0.1667, 0.1705], ["Ga", 0.3333, 0.5, 0.1705], ["Ga", 0.5, 0.8333, 0.1705], ["Ga", 0.5, 0.3333, 0.1705], ["Ga", 0.6667, 0.6667, 0.1705], ["Ga", 0.8333, 1.0, 0.1705], ["Ga", 0.6667, 0.1667, 0.1705], ["Ga", 0.8333, 0.5, 0.1705], ["Ga", 0.0, 0.8333, 0.1705], ["Ga", 1.0, 0.3333, 0.1705], ["N", 0.0, 0.5, 0.1845], ["N", 0.1667, 0.8333, 0.1845], ["N", 0.0, 0.0, 0.1845], ["N", 0.1667, 0.3333, 0.1845], ["N", 0.3333, 0.6667, 0.1845], ["N", 0.3333, 0.1667, 0.1845], ["N", 0.5, 0.5, 0.1845], ["N", 0.6667, 0.8333, 0.1845], ["N", 0.5, 0.0, 0.1845], ["N", 0.6667, 0.3333, 0.1845], ["N", 0.8333, 0.6667, 0.1845], ["N", 0.8333, 0.1667, 0.1845], ["Ga", 0.0, 0.5, 0.2273], ["Ga", 0.1667, 0.8333, 0.2273], ["Ga", 0.0, 0.0, 0.2273], ["Ga", 0.1667, 0.3333, 0.2273], ["Ga", 0.3333, 0.6667, 0.2273], ["Ga", 0.3333, 0.1667, 0.2273], ["Ga", 0.5, 0.5, 0.2273], ["Ga", 0.6667, 0.8333, 0.2273], ["Ga", 0.5, 0.0, 0.2273], ["Ga", 0.6667, 0.3333, 0.2273], ["Ga", 0.8333, 0.6667, 0.2273], ["Ga", 0.8333, 0.1667, 0.2273], ["N", 0.1667, 0.6667, 0.2413], ["N", 0.3333, 1.0, 0.2413], ["N", 0.1667, 0.1667, 0.2413], ["N", 0.3333, 0.5, 0.2413], ["N", 0.5, 0.8333, 0.2413], ["N", 0.5, 0.3333, 0.2413], ["N", 0.6667, 0.6667, 0.2413], ["N", 0.8333, 1.0, 0.2413], ["N", 0.6667, 0.1667, 0.2413], ["N", 0.8333, 0.5, 0.2413], ["N", 0.0, 0.8333, 0.2413], ["N", 1.0, 0.3333, 0.2413], ["H", 0.3333, 1.0, 0.2636], ["H", 0.1667, 0.1667, 0.2636], ["H", 0.3333, 0.5, 0.2636], ["H", 0.5, 0.8333, 0.2636], ["H", 0.6667, 0.6667, 0.2636], ["H", 0.6667, 0.1667, 0.2636], ["H", 0.8333, 0.5, 0.2636], ["H", 0.0, 0.8333, 0.2636], ["H", 1.0, 0.3333, 0.2636], ["Tb", 0.3043, 0.2811, 0.8708], ["Tb", 0.5293, 0.7026, 0.7505], ["O", 0.4624, 0.9116, 0.8369], ["Tb", 0.7926, 0.3272, 0.8812], ["O", 0.1908, 0.3008, 0.8314], ["Tb", 0.5289, 0.206, 0.6827], ["O", 0.4357, 0.8256, 0.7668], ["O", 0.8166, 0.6325, 0.9627], ["O", 0.5212, 0.5003, 0.9593], ["Tb", 0.8499, 0.8329, 0.6854], ["O", 0.8391, 0.7047, 0.8449], ["O", 0.5893, 0.7257, 0.7984], ["Tb", 0.2221, 0.1083, 0.8059], ["O", 0.7888, 0.0205, 0.8357], ["O", 0.6907, 0.3627, 0.7121], ["O", 0.8092, 0.6681, 0.6539], ["O", 0.5091, 0.9031, 0.8993], ["O", 0.1248, 0.0756, 0.8886], ["O", 0.1454, 0.3093, 0.7162], ["O", 0.4413, 0.5213, 0.7138], ["O", 0.4189, 0.3217, 0.7891], ["Tb", 0.1191, 0.4854, 0.7503], ["O", 0.8822, 0.686, 0.7115], ["O", 0.0021, 0.4913, 0.9615], ["Tb", 0.742, 0.2614, 0.7457], ["O", 0.668, 0.8672, 0.96], ["Tb", 0.1431, 0.5012, 0.8658], ["O", 0.2439, 0.9018, 0.8975], ["O", 0.3397, 0.6488, 0.9602], ["O", 0.0234, 0.961, 0.7197], ["Tb", 0.9674, 0.1329, 0.8703], ["Tb", 0.1526, 0.9987, 0.9324], ["Tb", 0.3119, 0.3353, 0.6792], ["O", 0.896, 0.7391, 0.7836], ["Tb", 0.8981, 0.5776, 0.8112], ["O", 0.4786, 0.9836, 0.9593], ["Tb", 0.5774, 0.2826, 0.8085], ["O", 0.5107, 0.0215, 0.6562], ["O", 0.2257, 0.8493, 0.7149], ["Tb", 0.9651, 0.1056, 0.7399], ["O", 0.1594, 0.3377, 0.652], ["Tb", 0.0291, 0.7752, 0.7463], ["O", 0.9506, 0.7949, 0.9087], ["Tb", 0.2602, 0.7676, 0.8083], ["O", 0.6578, 0.8239, 0.7111], ["O", 0.4545, 0.382, 0.9052], ["Tb", 0.4926, 0.7432, 0.8684], ["O", 0.6463, 0.7232, 0.8969], ["Tb", 0.5202, 0.6626, 0.6751], ["O", 0.5914, 0.1848, 0.9055], ["Tb", 0.6158, 0.9571, 0.8012], ["O", 0.4756, 0.5109, 0.8539], ["Tb", 0.6649, 0.0364, 0.9328], ["O", 0.8211, 0.0063, 0.7779], ["O", 0.3086, 0.6222, 0.8326], ["O", 0.6852, 0.85, 0.6534], ["O", 0.0147, 0.9966, 0.6571], ["Tb", 0.9587, 0.6172, 0.9315], ["Tb", 0.4377, 0.0286, 0.8743], ["Tb", 0.3862, 0.4973, 0.8116], ["Tb", 0.3958, 0.9817, 0.747], ["O", 0.3784, 0.1542, 0.8432], ["O", 0.484, 0.4812, 0.652], ["Tb", 0.3528, 0.4918, 0.9311], ["Tb", 0.7734, 0.7743, 0.9375], ["O", 0.1569, 0.3402, 0.8946], ["Tb", 0.3254, 0.3282, 0.7461], ["O", 0.0077, 0.5104, 0.6538], ["O", 0.1538, 0.814, 0.957], ["O", 0.3344, 0.1712, 0.6546], ["Tb", 0.1874, 0.6903, 0.6791], ["O", 0.7482, 0.4735, 0.9102], ["O", 0.5653, 0.0788, 0.7163], ["O", 0.717, 0.4066, 0.8449], ["O", 0.1326, 0.1882, 0.7734], ["O", 0.9952, 0.4794, 0.9011], ["O", 0.3182, 0.6307, 0.8983], ["O", 0.579, 0.1188, 0.7803], ["Tb", 0.3295, 0.8003, 0.9314], ["O", 0.0297, 0.999, 0.8319], ["Tb", 0.6751, 0.0147, 0.6833], ["O", 0.9493, 0.3155, 0.8468], ["Tb", 0.1833, 0.9964, 0.6847], ["O", 0.0369, 0.5176, 0.7099], ["O", 0.8442, 0.1702, 0.7128], ["Tb", 0.0515, 0.8535, 0.8662], ["O", 0.1805, 0.3378, 0.9593], ["O", 0.3248, 0.5191, 0.7659], ["O", 0.9732, 0.9669, 0.9586], ["O", 0.6789, 0.3496, 0.6521], ["Tb", 0.9972, 0.3246, 0.6806], ["Tb", 0.834, 0.5157, 0.6815], ["O", 0.1582, 0.8327, 0.6536], ["Tb", 0.8222, 0.8423, 0.8116], ["O", 0.9492, 0.3011, 0.7681], ["Tb", 0.974, 0.2039, 0.8067], ["O", 0.2371, 0.9428, 0.7822], ["O", 0.8236, 0.192, 0.9623], ["O", 0.7531, 0.41, 0.7818], ["O", 0.0858, 0.6316, 0.7773], ["O", 0.3421, 0.1643, 0.9572], ["O", 0.8313, 0.1686, 0.6532], ["Tb", 0.6707, 0.5571, 0.8749], ["O", 0.8464, 0.1641, 0.9026], ["Tb", 0.5537, 0.3291, 0.937], ["Tb", 0.0056, 0.3263, 0.9349], ["O", 0.3467, 0.1872, 0.713], ["O", 0.0958, 0.6969, 0.8416], ["O", 0.3479, 0.6725, 0.6555]]}, "definitions": "The barrier for holes is the channel's valence edge less the insulator's, and that for electrons is the insulator's conduction edge less the channel's. By our own rule, the glass's valence edge passes over one filled level for every 20 anions, which in oxides usually puts it 0.2 to 0.7 eV under the highest, and with nitrogen can put it further. Its conduction edge passes over up to as many empty levels that are spread over fewer than ten atoms.", "run_times": ["r²SCAN and HSE06 on the channel's crystal in our DFT code (4 atoms): 11 s on 16 vCPUs (Intel Xeon).", "melt, quench and vibrations of the glass with PET-MAD, 6 runs (95 atoms): 2,027 to 2,539 s each on 4 vCPUs (AMD EPYC).", "r²SCAN relaxation of the glass in our DFT code, 6 runs (95 atoms): 109 to 561 s each on 16 vCPUs (AMD EPYC, Intel Xeon).", "levels of the glass in our DFT code, once with HSE06 and twice with dielectric-dependent PBE0, 6 runs (95 atoms): 208 to 405 s each on 16 vCPUs (AMD EPYC).", "melt and quench of the insulator on the channel with PET-MAD, 10 runs (277 atoms): 827 to 2,164 s each on 16 vCPUs (AMD EPYC, Intel Xeon).", "r²SCAN relaxation of the stack in our DFT code, 10 runs (367 atoms): 367 to 754 s each on 16 vCPUs (AMD EPYC, Intel Xeon)."]}